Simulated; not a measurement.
{"formula": "SbOF3", "space_group": "P-1", "property": "point defect", "of": {"defect": "N on O's site", "site": ["O", "2i", 0.1288, 0.8903, 0.3969]}, "method": {"name": "r²SCAN+rVV10 supercell at one k-point, searched from several starting structures in PBEsol, corrected for its size, and set against HSE06's band edges", "program": "VASP 6.6.1, with our DFT code for the band edges and the permittivity, and pydefect 0.10.1 for the correction", "known_error": "Twenty-four acceptors' levels were 0.26 eV from measured ones on average, and mostly too deep; formation energies were 0.5 eV off for Schottky and Frenkel pairs, nearly all in halides, and a like calculation of neutral oxygen vacancies was 0.8 eV off."}, "notes": ["Charges from +3 to −1 were calculated, in a supercell of 60 atoms whose images lie 9.6 Å apart. There, at one mean-value k-point, away from Γ, VASP relaxed 19 defect structures with PBEsol, and then, with r²SCAN+rVV10, the best at each charge that the defect held. A relaxation stops, often at its first step in the second functional, once it is predicted to gain under 4 meV more in the first or 8 meV in the second, and that gain is counted. One that runs out of steps may have up to 50 meV left. The size correction (after Kumagai and Oba) uses a static permittivity of 2.9 to 7.2 by axis. Of two sites it is on the one that is lowest at a charge of −1, by 0.08 eV in PBEsol. Its other charges were started only there, and on another site its levels may differ.", "Only the nearest neighbours are listed, so longer bonds may be left out.", "The remaining notes are on the crystal's structure and ground state.", "The gap of a halide in r²SCAN+rVV10 is typically 25 to 35% too narrow, by our tests."], "caution": "Some of these results are doubtful; see the notes after them.", "structure": {"cell": {"a": 5.428, "b": 7.787, "c": 8.277, "alpha": 95.44, "beta": 115.02, "gamma": 100.42}, "sites": [["Sb", "2i", 0.0284, 0.0281, 0.2103], ["Sb", "2i", 0.0877, 0.3159, 0.5736], ["O", "2i", 0.0314, 0.7688, 0.6785], ["O", "2i", 0.1288, 0.8903, 0.3969], ["F", "2i", 0.0641, 0.8587, 0.0159], ["F", "2i", 0.184, 0.4475, 0.8003], ["F", "2i", 0.2336, 0.559, 0.5192], ["F", "2i", 0.3437, 0.1038, 0.9061], ["F", "2i", 0.4011, 0.1293, 0.2699], ["F", "2i", 0.4458, 0.2766, 0.6463]], "relaxed_in": "r²SCAN+rVV10", "starting_structure": "a calculated one from the Alexandria database"}, "values": {"stable_charges": null, "transition_levels": null, "formation_energy_with_fermi_level_at_valence_band_top_eV": null, "formation_energy_with_fermi_level_in_mid_gap_eV": null}, "ground_state": {"method": "r²SCAN+rVV10", "program": "our DFT code", "energy_above_hull_meV_per_atom": 33, "magnetic_order": "none"}, "notes_on_the_results": {"notes": ["The band edges are HSE06's, by our DFT code, 4.9 eV apart. Aligned by the mean electrostatic potential, HSE06's valence-band top lies 0.96 eV below r²SCAN+rVV10's, and its conduction-band bottom 0.39 eV above r²SCAN+rVV10's, whose gap is 3.55 eV with the supercell's settings. These values leave out spin–orbit coupling, which hardly changes the ground state's gap. Unless it is said below, a deep level stays put while those edges move, so its depth changes by that edge's shift.", "The defect's levels aren't settled, since at a charge of +3 a run didn't finish or didn't settle.", "The study goes on without counting those runs of the defect, so none of the numbers below is settled. As the Fermi level rises through the gap, the defect's charge goes from +3 to +2, then +1, then 0, then −1. (+3/+2) lies 0.37 eV above the valence-band top and 4.53 eV below the conduction-band bottom. (+2/+1) lies 2.06 eV above the valence-band top and 2.84 eV below the conduction-band bottom. (+1/0) lies 2.08 eV above the valence-band top and 2.81 eV below the conduction-band bottom. (0/−1) lies 3.59 eV above the valence-band top and 1.30 eV below the conduction-band bottom. A missing state could only deepen the acceptor level.", "At a charge of −1, it has 2 Sb at 1.92 Å, where O had 2 Sb at 1.91 Å. At a charge of 0, with one unpaired electron and 86% of the atoms' spin on one N, it has 2 Sb at 2.02 Å, where O had 2 Sb at 1.91 Å. At a charge of +1, it has 1 O at 1.49 Å and 2 Sb at 2.07 to 2.10 Å, where O had 2 Sb at 1.91 Å, and lies 0.7 Å off the site, and one F atom has moved 1.0 Å off its site. At a charge of +2, with one unpaired electron and 91% of the atoms' spin on one N and one O, it has 1 O at 1.34 Å, where O had 2 Sb at 1.91 Å (of which 2 Sb are now 2.13 to 2.16 Å away), and lies 0.8 Å off the site, and one O atom has moved 1.2 Å towards the defect's site. At a charge of +3, it has 1 O at 1.22 Å, where O had 2 Sb at 1.91 Å (of which 2 Sb are now 2.26 Å away), and lies 0.8 Å off the site, and one O atom has moved 1.3 Å towards the defect's site.", "Formation energy, not settled: 5.17 eV with the Fermi level in mid-gap (0.66 eV at the valence-band top and 3.86 eV at the conduction-band bottom), with chemical potentials, counted from the elements at 0 K, of −1.03 eV for N and −0.47 eV for O, in equilibrium with N₂ gas at 1000 K and 1 bar, solid SbF₅ (structure by analogy), solid SbO₂F from our own calculations and solid Sb₇F₂₉ from the Materials Project. By these energies the crystal can't form from F₂ and O₂ at 1000 K and 1 bar (−1.09 eV for F and −1.10 eV for O), so, of the growths that its competing phases allow, the one that needs the least of those gases is taken, whether or not it is the best. These energies put the crystal 33 meV per atom above its competing phases of other formulas, so it is taken as level with them, which narrows the chemical potentials' range or fixes them.", "At a charge of −1 the defect can capture a hole from the valence-band top, which frees 3.59 eV. Its luminescence isn't settled, since its levels aren't, so these numbers are only for information. The atoms then move, by 2.7 amu^½ Å in mass-weighted distance, and give 1.34 eV to phonons, so the emission peaks at 2.26 eV. Of that relaxation, 0.47 eV is the correction for the cell's size, mostly for the ions' polarisation beyond it. The motion and its forces are only those within the cell. By the forces that set off that motion, the phonons' mean energy is 55 meV, and so the Huang–Rhys factor is 24. That makes the band 0.64 eV wide at half its height in the cold, and 0.72 eV at 300 K. The two states' parabolas cross 0.95 eV up, which is the classical barrier to capture without light. Any error in HSE06's gap passes into these energies.", "At a charge of +3 and −1 at least one starting structure didn't settle, or rearranged the whole cell, and is left out.", "The remaining notes are on the crystal's structure and ground state.", "The crystal's relaxation moved far from the starting structure.", "Another structure of this formula, one built by analogy with a form of IOF₃, in space group P2_12_12_1, whose strongest bonds, judged by their lengths, form a three-dimensional network, lies 27 meV per atom below the crystal."]}, "run_times": {"this_property": ["Our DFT code, r²SCAN single point (20 atoms, 40 k-points): 17 s on 4 vCPUs (AMD EPYC).", "Our DFT code, r²SCAN single point (20 atoms, 140 k-points): 16 s on 16 vCPUs (AMD EPYC).", "Our DFT code, r²SCAN single point with band energies, 2 runs (20 atoms, 40 k-points): 8 s (bands at 14 k-points) and 24 s (bands at 128 k-points) on 16 vCPUs (AMD EPYC).", "Our DFT code, HSE06 single point with band energies (20 atoms, 18 k-points, bands at 1 k-point): 51 s on 16 vCPUs (AMD EPYC).", "Our DFT code, r²SCAN single point with band energies (20 atoms, 72 k-points, bands at 4 k-points): 8 s on 16 vCPUs (AMD EPYC).", "Our DFT code, r²SCAN DFPT Γ-point phonons, permittivity and Born charges with their ground state (20 atoms, 40 k-points, further k-points of its own for the field's response): 82 s on 16 vCPUs (Intel Xeon).", "pydefect, finite-size charge corrections, 22 runs: 2 to 3 s each on 4 vCPUs (AMD EPYC), summing to 46 s.", "Its runs, timed or not, include those on the perfect crystal, and any on an element, but not those behind its hull of competing phases."]}}